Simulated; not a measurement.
{"formula": "MnCu3Au2", "space_group": "Fddd", "property": "orbital make-up of the electronic states", "method": {"name": "r²SCAN, with Löwdin's projections of the states", "program": "our DFT code", "known_error": "In our tests on 61 crystals, our DFT code and VASP agreed within 0.05 eV on a centre and 1 point on a share nine times in ten, but another choice of orbitals often changes a share by 10 to 60% of itself, and typically moves a centre by 0.1 eV, or by 0.3 for an early metal's d and 0.7 for a metal's p."}, "notes": ["Our DFT code projects the states on free atoms' orbitals, made orthogonal by Löwdin's method, and our own script averages over energy, so counts and shares are approximate.", "A shell's centre is the mean energy of the middle 80% of its filled states, over all its element's atoms, and its marks are the means around their 10% and 90% points. Its count includes its share of the bonds, so a formally empty shell has one too.", "Energies are from the Fermi level, and states are counted down to −12 eV. A shell may have gaps between its marks, so its centre is a mean and needn't be a level. Weight in a distant band can pull a mark far out, and the centre too.", "Densities of states are of both spins, and are converged to about 5%, except beside narrow peaks and in dips. Those at the Fermi level are averaged over about 0.1 eV, so beside a steep edge they take in its tail.", "These states are calculated without spin–orbit coupling, which would split Au 5d.", "The remaining notes are on the crystal's structure and ground state.", "The crystal's relaxation began in space group C2/c with 12 atoms in the primitive cell, and ended within 0.03 Å of the higher symmetry of space group Fddd.", "r²SCAN can give a metal moments that are too large, or that the real one lacks, and can choose the wrong order."], "caution": "Some of these results are doubtful; see the notes after them.", "values": {"filled_shells": {"Mn 3d": {"electrons_per_atom": 5.5, "centre_eV": -3.38, "lower_mark_eV": -5.7, "upper_mark_eV": -1.6}, "Cu 3d": {"electrons_per_atom": 9.8, "centre_eV": -2.76, "lower_mark_eV": -4.4, "upper_mark_eV": -1.9}, "Au 5d": {"electrons_per_atom": 9.7, "centre_eV": -5.23, "lower_mark_eV": -6.6, "upper_mark_eV": -2.7}}, "states_at_the_fermi_level_per_eV_per_atom": 0.31, "mean_states_per_eV_per_atom_in_ranges_from_the_fermi_level": {"−1.5 to 0 eV": 0.35, "−0.3 to 0 eV": 0.32, "0 to 0.3 eV": 0.33, "0 to 1.5 eV": 0.35}, "shares_at_the_fermi_level_percent": {"Mn 3d": 20, "Cu 3d": 15, "Au 5d": 6, "the rest": 59}, "states_at_the_fermi_level_per_eV_per_atom_of_its_element": {"Mn 3d": 0.37, "Cu 3d": 0.092, "Au 5d": 0.061}}, "structure": {"origin_choice": 2, "cell": {"a": 5.354, "b": 7.871, "c": 16.117}, "sites": [["Mn", "8a", 0.125, 0.125, 0.125], ["Cu", "8b", 0.125, 0.125, 0.625], ["Cu", "16g", 0.125, 0.125, 0.4645], ["Au", "16g", 0.125, 0.125, 0.2983]], "relaxed_in": "r²SCAN", "starting_structure": "a calculated one from the Alexandria database"}, "ground_state": {"method": "r²SCAN", "program": "our DFT code", "energy_above_hull_meV_per_atom": 45, "magnetic_order": "antiferromagnetic"}, "notes_on_the_results": {"notes": ["Within 1.5 eV of the Fermi level the density of states, per eV and atom and averaged over about 0.1 eV, is highest (0.44) at −1.45 eV. Within 1.5 eV of the Fermi level it is lowest (0.31) at the Fermi level.", "The rest of the states lies in shells that aren't named, such as most elements' outer s, or in no orbital, as between the atoms. At the Fermi level it is so large that the named shells are a poor description. Most metals' empty p shells aren't projected on, so their neighbours' counts and shares take in part of that weight."]}, "run_times": {"this_property": ["Our DFT code, r²SCAN single point with density of states (24 atoms, 192 k-points, 900-point k-mesh for the density of states, spin-polarised): 6.5 min on 16 vCPUs (AMD EPYC)."]}}